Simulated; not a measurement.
{"formula": "PdIrSbO6", "space_group": "P-31c", "property": "orbital make-up of the electronic states", "method": {"name": "r²SCAN, with Löwdin's projections of the states", "program": "our DFT code", "known_error": "In our tests on 61 crystals, our DFT code and VASP agreed within 0.05 eV on a centre and 1 point on a share nine times in ten, but another choice of orbitals often changes a share by 10 to 60% of itself, and typically moves a centre by 0.1 eV, or by 0.3 for an early metal's d and 0.7 for a metal's p."}, "notes": ["Our DFT code projects the states on free atoms' orbitals, made orthogonal by Löwdin's method, and our own script averages over energy, so counts and shares are approximate.", "A shell's centre is the mean energy of the middle 80% of its filled states, over all its element's atoms, and its marks are the means around their 10% and 90% points. Its count includes its share of the bonds, so a formally empty shell has one too.", "What a shell has below the lowest energy that is counted, as in the 2s bands of N, O and F, is left out, so its count can be short.", "Energies are from the Fermi level, and states are counted down to −12 eV, or −17 for Sb 5s. A shell may have gaps between its marks, so its centre is a mean and needn't be a level. Weight in a distant band can pull a mark far out, and the centre too.", "Densities of states are of both spins, and are converged to about 5%, except beside narrow peaks and in dips. Those at the Fermi level are averaged over about 0.1 eV, so beside a steep edge they take in its tail.", "The rest of the states lies in shells that aren't named, such as most elements' outer s, or in no orbital, as between the atoms. Most metals' empty p shells aren't projected on, so their neighbours' counts and shares take in part of that weight.", "These states are calculated without spin–orbit coupling, which would split Ir 5d and Sb 5p.", "The remaining notes are on the crystal's structure and ground state.", "Without a U, r²SCAN can turn an insulating oxide or halide with moments into a metal.", "The magnetic orders were compared without spin–orbit coupling, which is strong on Ir, and can change which is lowest.", "r²SCAN can give a metal moments that are too large, or that the real one lacks, and can choose the wrong order."], "structure": {"cell": {"a": 5.204, "c": 8.881}, "sites": [["Pd", "2b", 0, 0, 0], ["Ir", "2c", "1/3", "2/3", 0.25], ["Sb", "2d", "2/3", "1/3", 0.25], ["O", "12i", 0.0051, 0.3593, 0.1306]], "relaxed_in": "r²SCAN", "starting_structure": "a calculated one from the Alexandria database"}, "values": {"filled_shells": {"Pd 4d": {"electrons_per_atom": 8.3, "centre_eV": -2.83, "lower_mark_eV": -5.9, "upper_mark_eV": -1.0}, "Ir 5d": {"electrons_per_atom": 6.5, "centre_eV": -4.14, "lower_mark_eV": -7.5, "upper_mark_eV": -0.5}, "Sb 5s": {"electrons_per_atom": 0.8, "centre_eV": -8.89, "lower_mark_eV": -9.8, "upper_mark_eV": -2.7}, "Sb 5p": {"electrons_per_atom": 1.0, "centre_eV": -6.29, "lower_mark_eV": -7.7, "upper_mark_eV": -3.0}, "O 2p": {"electrons_per_atom": 4.9, "centre_eV": -4.39, "lower_mark_eV": -7.4, "upper_mark_eV": -1.4}}, "states_at_the_fermi_level_per_eV_per_atom": 0.24, "mean_states_per_eV_per_atom_in_ranges_from_the_fermi_level": {"−1.5 to 0 eV": 0.48, "−0.3 to 0 eV": 0.28, "0 to 0.3 eV": 0.36, "0 to 1.5 eV": 0.29}, "shares_at_the_fermi_level_percent": {"Ir 5d": 43, "O 2p": 41, "Pd 4d": 10, "Sb 5s": 1, "Sb 5p": 1, "the rest": 3}, "states_at_the_fermi_level_per_eV_per_atom_of_its_element": {"Pd 4d": 0.22, "Ir 5d": 0.93, "Sb 5s": 0.027, "Sb 5p": 0.025, "O 2p": 0.15}}, "ground_state": {"method": "r²SCAN", "program": "our DFT code", "energy_above_hull_meV_per_atom": 98, "magnetic_order": "ferrimagnetic"}, "notes_on_the_results": {"notes": ["Within 1.5 eV of the Fermi level the density of states, per eV and atom and averaged over about 0.1 eV, is highest (0.77) at −0.95 eV. It stays above half of that from −1.23 to −0.28 eV. Within 1.5 eV of the Fermi level it is lowest (0.15) at the upper end of that range."]}, "run_times": {"this_property": ["Our DFT code, r²SCAN single point with density of states (18 atoms, 256 k-points, 1,800-point k-mesh for the density of states, spin-polarised): 78 s on 16 vCPUs (Intel Xeon)."]}}